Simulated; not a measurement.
{"formula": "CaNiGe", "space_group": "P4/nmm", "property": "surface energy and work function", "of": {"face": "(1 0 0)", "termination": "CaNiGe, with CaNiGe at 2.08 Å beneath it as cut"}, "method": {"name": "r²SCAN on a slab", "program": "dft", "known_error": "In our r²SCAN tests, work functions were 0.2 eV too low on average and up to 0.7 (37 faces of 16 crystals), and five elements' mean surface energies within 21% of measurement; compounds' are untested."}, "notes": ["The slab has no spin, so any moment that Ni would take up at the face is left out.", "The surface stress is rough: in our test on one face of a metal, it went from 0.8 to 1.9 N/m with the mesh and the thickness.", "The slab is bare and stoichiometric. A learned potential (PET-OMat) chose its cut and starting positions, from which r²SCAN relaxed it. A reconstruction may have been missed, and no other thickness was tried.", "The remaining notes are on the crystal's structure and ground state.", "A real form can lie above another if it is made at high pressure or temperature. DFT can also misrank two forms, as r²SCAN puts rutile above anatase, and hcp Co above bcc."], "values": {"surface_energy_J_per_m2": 0.96, "work_function_eV": 3.26, "tensile_surface_stress_averaged_over_directions_N_per_m": 1.3, "outer_atoms_move_out_from_slab_middle_A": {"Ca": 0.16, "Ni": -0.29, "Ge": 0.04}}, "structure": {"origin_choice": 2, "cell": {"a": 4.16, "c": 6.609}, "sites": [["Ca", "2c", 0.25, 0.25, 0.3203], ["Ni", "2a", 0.75, 0.25, 0], ["Ge", "2c", 0.25, 0.25, 0.816]], "relaxed_in": "r²SCAN", "starting_structure": "a calculated one from the Materials Project", "slab": {"atoms": 24, "thickness_A": 16.6, "surface_cell": {"a": 4.16, "b": 6.61, "gamma": 90.0}}}, "ground_state": {"method": "r²SCAN", "program": "dft", "energy_above_hull_meV_per_atom": 22, "magnetic_order": "none"}, "notes_on_the_results": {"notes": ["The cut breaks 14.5 Ca–Ge (3.08 Å), 7.3 Ca–Ca (3.78 Å), 7.3 Ca–Ni (2.97 Å), 7.3 Ni–Ge (2.41 Å) and 7.3 Ni–Ni (2.94 Å) bonds per nm², for the two new faces together.", "Another cut of this face gives 1.09 J/m².", "The remaining notes are on the crystal's structure and ground state.", "The crystal lies 22 meV per atom above another structure of this formula, one from Alexandria in space group P2_1/c."]}, "run_times": {"this_property": ["The learned potential PET-OMat, first guess at the structure, which DFT may not use (6 atoms): 11 s on 4 vCPUs (AMD EPYC).", "The learned potential PET-OMat, screening and relaxations of candidate slabs, 3 runs (at most 112 atoms): from 29 s (1 face) to 1.9 min (12 faces) on 16 vCPUs, summing to 3.0 min.", "r²SCAN relaxation in a fixed cell, 4 runs (cell with vacuum): from 11 s (12 atoms, 81 k-points, 4 steps) to 2.6 min (48 atoms, 27 k-points, 5 steps) on 16 vCPUs (AMD EPYC), summing to 4.3 min.", "r²SCAN single point, 4 runs: from 20 s (6 atoms, 1,690 k-points) to 47 s (6 atoms, 1,729 k-points) on 4 vCPUs (AMD EPYC), summing to 2.1 min.", "r²SCAN single point, 4 runs: from 21 s (12 atoms, 1,040 k-points) to 3.2 min (48 atoms, 65 k-points, cell with vacuum) on 16 vCPUs (AMD EPYC), summing to 4.7 min.", "Together these used 3.3 vCPU-hours.", "These runs were for 4 cuts of its faces together."]}}